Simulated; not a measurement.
{"series": "Loss of allyl from In(allyl)Z2 as a radical, in the gas", "what_changes": "the ligand Z, which stays", "about": "These values are gathered from the members' own records, and the series may have further members that aren't given here. A pair of members is compared in the methods that have both. The methods disagree on it if two put it in opposite orders, each by more than any stated margin, and it's otherwise too close to tell if one is within that margin. Signs are counted likewise. A percentage is null where the mean size is within the margin. Agreement between methods doesn't show that they're right.", "quantities": [{"quantity": "the reaction's enthalpy at 298 K, in kJ/mol", "methods_and_checks": ["Single points, in Gaussian bases, on PBE0-D3(BJ) structures, with shared vibrational and spin–orbit terms. CCSD(T) is in a triple-zeta basis, with MP2's correction to quadruple zeta. A member may never have been made. The check that follows covers only the members that are marked as within it. On 36 measured main-group bond enthalpies (nearly all to H, halogens or alkyls, and none of them to Ga or In), ωB97M-V is off by a mean of 10 kJ/mol (3.1%), and passes the marks that were set beforehand."], "members": [{"member": "In(allyl)3 (Z = allyl, allyl)", "note": "The DFT code warned of allyl in CCSD(T) (reference not lowest), so that method's value is less sure.", "ωB97M-V": 188.6, "PBE0-D3(BJ)": 169.7, "r²SCAN-D4": 147.1, "ωB97M(2)": 193.0, "CCSD(T)": 187.6}, {"member": "In(allyl)Me2 (Z = Me)", "note": "The DFT code warned of allyl in CCSD(T) (reference not lowest), so that method's value is less sure.", "ωB97M-V": 205.3, "PBE0-D3(BJ)": 192.2, "r²SCAN-D4": 175.9, "ωB97M(2)": 209.5, "CCSD(T)": 206.1}, {"member": "In(allyl)Cl2 (Z = Cl)", "note": "The DFT code warned of allyl in CCSD(T) (reference not lowest), so that method's value is less sure.", "ωB97M-V": 194.5, "PBE0-D3(BJ)": 181.5, "r²SCAN-D4": 164.1, "ωB97M(2)": 199.9, "CCSD(T)": 197.0}], "agreement": {"margin": 4.0, "all methods": {"on_each_member's_sign": {"agree": 3, "disagree": 0}, "on_each_pair's_order": {"agree": 3, "disagree": 0}}, "PBE0-D3(BJ) against ωB97M-V": {"on_each_member's_sign": {"agree": 3, "disagree": 0}, "on_each_pair's_order": {"agree": 3, "disagree": 0}, "mean_difference": -15.0, "mean_absolute_difference_as_percent_of_the_mean_size": 7.6, "mean_absolute_difference_in_changes_between_members_as_percent_of_their_mean_size": 35.3}, "r²SCAN-D4 against ωB97M-V": {"on_each_member's_sign": {"agree": 3, "disagree": 0}, "on_each_pair's_order": {"agree": 3, "disagree": 0}, "mean_difference": -33.8, "mean_absolute_difference_as_percent_of_the_mean_size": 17.2, "mean_absolute_difference_in_changes_between_members_as_percent_of_their_mean_size": 72.5}, "ωB97M(2) against ωB97M-V": {"on_each_member's_sign": {"agree": 3, "disagree": 0}, "on_each_pair's_order": {"agree": 3, "disagree": 0}, "mean_difference": 4.67, "mean_absolute_difference_as_percent_of_the_mean_size": 2.4, "mean_absolute_difference_in_changes_between_members_as_percent_of_their_mean_size": 7.2}, "CCSD(T) against ωB97M-V": {"on_each_member's_sign": {"agree": 3, "disagree": 0}, "on_each_pair's_order": {"agree": 3, "disagree": 0}, "mean_difference": 0.767, "mean_absolute_difference_as_percent_of_the_mean_size": 0.7, "mean_absolute_difference_in_changes_between_members_as_percent_of_their_mean_size": 21.0}}}]}